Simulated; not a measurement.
{"subject": "Diffusion of Cu in place of Ni, with one Ni vacancy, along the Σ3 (112)[1-10] symmetric tilt boundary of NiAl (CsCl type)", "series": ["Vacancies, alone or with a guest, diffusing along the Σ3 (112)[1-10] symmetric tilt boundary of NiAl (CsCl type), in which the moving element changes", "Diffusion of Cu in place of Ni, with one Ni vacancy, along grain boundaries of NiAl (CsCl type), in which the boundary changes"], "method": "Plane-wave PAW r²SCAN, at a cutoff of 480 eV, with no spin–orbit coupling, zero-point energy, tunnelling or entropy. The periodic cell has 176 sites and one defect, 9.5 Å from its images. Its size is fixed, as are the atoms at its second boundary, 13.0 Å away. The perfect crystal's cell has 128 sites, and meshes that are about as dense. A learned potential proposed the defect's forms and the hops between them, some of several atoms at once, within about 4.5 Å of the boundary. An optimiser of ours then relaxed on r²SCAN's forces the forms that might be lowest, and the forms and saddles of the lowest routes, aiming at 0.03 eV/Å, on 5 k-points and with a Gaussian smearing of 0.25 eV. Those runs had no spin. It passed by those of the host's hops that the potential, corrected by the case's DFT results, put about 0.3 eV or more under their route's top. Hops in which atoms pass from site to site in a ring round the cell, or that take an antisite about half its width from the rest of the defect, were left out. Each relaxed hop was traced from end to end, in steps that move no atom by more than about 1 Å, so a short one may have no points but its ends and its top. No frequencies were calculated. Each energy is a single point on 29 k-points, with a search for lower electronic states, extrapolated from a smearing of 0.15 eV. There the program solves a few k-points and interpolates to the rest, and the search's trials take a coarser mesh. The other methods are such single points on r²SCAN's deciding structures, on 29 k-points, scaled to their own volume of NiAl: PBEsol (360 eV, lengths × 0.9993) and RPBE (360 eV, lengths × 1.0186). Lengths, charges and moments are r²SCAN's. A route is a chain of hops that carries Cu on without end, at least partly along the named direction, and its migration barrier is its highest point over that defect's lowest form. A guest and its vacancy or extra atom travel together, within about half the cell's width, so routes on which they part are left out. Of the host's atoms only Ni was sent from site to site, so forms and routes with antisites weren't sought, though any that turned up count. They could raise or lower the barrier. Each migration barrier counts from the lowest state in its own cell, so where the boundary binds the mover it can have a higher one than the crystal and still carry more.", "known_errors": "In random cases without a gap, a second search, twice as hard and on another potential, changed the easiest direction's value by 0.03 eV on average (2% of the mean value), and by over 0.1 eV in 4 of 32, and the other direction's by 0.02 eV on average (1% of the mean value), and by over 0.1 eV in 3 of 32. In tests, mostly of metals' grain boundaries, a new search in a cell of about twice the area changed the easiest direction's value by 0.15 eV on average (8% of the mean value), and by over 0.1 eV in 7 of 12, and the other direction's by 0.13 eV on average (6% of the mean value), and by over 0.1 eV in 3 of 11. One ordered boundary or interface at 0 K isn't a real one, which is more disordered and has many routes. ", "lab_check": "Too few measurements could be compared to pass or fail our migration barriers in conducting compounds. The mean error of r²SCAN was 1.56 eV for 3 loosely measured activation energies of guests in films of TiN (205% of their size, with all of ours too high). Such measurements disagree widely, and a film may have open gaps between its grains.", "clean_boundary": {"method": "r²SCAN", "crystal": "CsCl type", "sigma": 3, "disorientation_deg": 60.0, "energy_J_m2": 0.427, "excess_volume_A": 0.12, "roomiest_hole_radius_A": 1.81, "roomiest_hole_radius_in_the_bulk_A": 1.6, "repeat_in_coincidence_cells": 1, "found_by": "A search of 1,011 trials on interatomic potentials, ranked by the learned PET-MAD, varied the grains' slide, the boundary's number of atoms and its repeat, at the crystal's composition. r²SCAN relaxed the lowest candidates, and this is the lowest of those that ended soundly, or the simplest that ties with it."}, "doubts": ["Some of these results are doubtful; see the notes after them."], "in_the_perfect_crystal": [{"defect": "Cu in place of Ni, with one Ni vacancy", "searched": {"PET-MAD": {"starts": 20, "forms": 4, "paths": 13}, "r²SCAN": {"forms": 4, "paths": 2}}, "forms": [{"form": "A", "Cu": {"neighbours_A": {"Al": [2.5, 2.5, 2.5, 2.52, 2.52, 2.52, 2.53, 2.55], "Ni": [2.85, 2.85, 2.85, 2.89, 2.89, 2.89]}, "next_atom_beyond_those_A": 4.03, "Voronoi_volume_A3": 12.2, "from_the_nearest_Ni_site_A": 0.03, "Bader_charge_e": -1.44}, "emptiest_Ni_site_before_it_was_emptied": {"neighbours_A": {"Al": [2.48, 2.48, 2.48, 2.48, 2.48, 2.48, 2.48, 2.48], "Ni": [2.86, 2.86, 2.86, 2.86, 2.86, 2.86]}, "next_atom_beyond_those_A": 4.05, "Voronoi_volume_A3": 11.7}, "nearest_atom_to_that_site_now_A": 2.38, "Cu_to_that_A": 4.93, "over_the_lowest_form_eV": {"r²SCAN": 0.0}}, {"form": "B", "Cu": {"neighbours_A": {"Al": [2.5, 2.51, 2.52, 2.52, 2.52, 2.52, 2.53, 2.53], "Ni": [2.85, 2.85, 2.86, 2.86, 2.89, 2.89]}, "next_atom_beyond_those_A": 4.02, "Voronoi_volume_A3": 12.1, "from_the_nearest_Ni_site_A": 0.03, "Bader_charge_e": -1.38}, "emptiest_Ni_site_before_it_was_emptied": {"neighbours_A": {"Al": [2.48, 2.48, 2.48, 2.48, 2.48, 2.48, 2.48, 2.48], "Ni": [2.86, 2.86, 2.86, 2.86, 2.86, 2.86]}, "next_atom_beyond_those_A": 4.05, "Voronoi_volume_A3": 11.7}, "nearest_atom_to_that_site_now_A": 2.4, "Cu_to_that_A": 4.02, "over_the_lowest_form_eV": {"r²SCAN": 0.0}}, {"form": "C", "Cu": {"neighbours_A": {"Al": [2.51, 2.51, 2.51, 2.51, 2.51, 2.51, 2.51, 2.51], "Ni": [2.83, 2.83, 2.88, 2.88, 2.88, 2.88]}, "next_atom_beyond_those_A": 4.05, "Voronoi_volume_A3": 12.1, "from_the_nearest_Ni_site_A": 0.0, "Bader_charge_e": -1.45}, "emptiest_Ni_site_before_it_was_emptied": {"neighbours_A": {"Al": [2.48, 2.48, 2.48, 2.48, 2.48, 2.48, 2.48, 2.48], "Ni": [2.86, 2.86, 2.86, 2.86, 2.86, 2.86]}, "next_atom_beyond_those_A": 4.05, "Voronoi_volume_A3": 11.7}, "nearest_atom_to_that_site_now_A": 2.42, "Cu_to_that_A": 5.73, "over_the_lowest_form_eV": {"r²SCAN": 0.05}}, {"form": "D", "Cu": {"neighbours_A": {"Al": [2.5, 2.5, 2.5, 2.5, 2.52, 2.52, 2.52, 2.52], "Ni": [2.82, 2.85, 2.85, 2.85, 2.85]}, "next_atom_beyond_those_A": 4.03, "Voronoi_volume_A3": 12.2, "from_the_nearest_Ni_site_A": 0.03, "Bader_charge_e": -1.69}, "emptiest_Ni_site_before_it_was_emptied": {"neighbours_A": {"Al": [2.48, 2.48, 2.48, 2.48, 2.48, 2.48, 2.48, 2.48], "Ni": [2.86, 2.86, 2.86, 2.86, 2.86, 2.86]}, "next_atom_beyond_those_A": 4.05, "Voronoi_volume_A3": 11.7}, "nearest_atom_to_that_site_now_A": 2.43, "Cu_to_that_A": 2.9, "over_the_lowest_form_eV": {"r²SCAN": 0.08}}], "main_hops": [{"hop": 1, "between_forms": ["D", "D"], "atoms_that_move_A": [["Cu", 2.93]], "Cu_at_the_top": {"neighbours_A": {"Al": [2.27, 2.28, 2.29, 2.3]}, "next_atom_beyond_those_A": 3.16, "Voronoi_volume_A3": 15.7}, "top_over_its_two_ends_eV": {"r²SCAN": [2.32, 2.32]}, "top_over_the_lowest_form_eV": {"r²SCAN": 2.4}}, {"hop": 2, "between_forms": ["B", "D"], "atoms_that_move_A": [["Ni", 2.95]], "Ni_at_the_top": {"neighbours_A": {"Al": [2.2, 2.23, 2.27, 2.32]}, "next_atom_beyond_those_A": 3.03, "Voronoi_volume_A3": 15.3}, "top_over_its_two_ends_eV": {"r²SCAN": [2.82, 2.74]}, "top_over_the_lowest_form_eV": {"r²SCAN": 2.82}}], "lowest_route_in_any_direction": {"hops_in_a_repeat": 5, "repeat_A": 2.86, "highest_hop": 2, "migration_barrier_eV": {"r²SCAN": 2.82, "PBEsol": 2.67, "RPBE": 2.41}}}], "at_the_boundary": [{"defect": "Cu in place of Ni, with one Ni vacancy", "searched": {"PET-MAD": {"starts": 76, "forms": 79, "paths": 686}, "r²SCAN": {"forms": 37, "paths": 21, "further_tops_looked_at": 6}}, "forms": [{"form": "A", "Cu": {"height_A": 1.21, "neighbours_A": {"Ni": [2.46, 2.85, 2.85, 2.87, 2.87, 2.89], "Al": [2.48, 2.49, 2.5, 2.52, 2.56, 2.56, 2.57]}, "next_atom_beyond_those_A": 3.52, "Voronoi_volume_A3": 12.3, "from_the_nearest_Ni_site_A": 0.05}, "emptiest_Ni_site_before_it_was_emptied": {"height_A": 2.35, "neighbours_A": {"Al": [2.43, 2.43, 2.47, 2.49, 2.49, 2.5, 2.5, 2.52], "Ni": [2.85, 2.85, 2.89, 2.89, 2.9, 2.9]}, "next_atom_beyond_those_A": 4.01, "Voronoi_volume_A3": 11.8}, "nearest_atom_to_that_site_now_A": 2.31, "Cu_to_that_A": 4.42, "over_the_lowest_form_eV": {"r²SCAN": 0.0}}, {"form": "B", "Cu": {"height_A": 1.2, "neighbours_A": {"Ni": [2.47, 2.85, 2.86, 2.87, 2.87, 2.88], "Al": [2.48, 2.49, 2.5, 2.52, 2.55, 2.55, 2.56]}, "next_atom_beyond_those_A": 3.51, "Voronoi_volume_A3": 12.3, "from_the_nearest_Ni_site_A": 0.06}, "emptiest_Ni_site_before_it_was_emptied": {"height_A": 2.35, "neighbours_A": {"Al": [2.43, 2.43, 2.47, 2.49, 2.49, 2.5, 2.5, 2.52], "Ni": [2.85, 2.85, 2.89, 2.89, 2.9, 2.9]}, "next_atom_beyond_those_A": 4.01, "Voronoi_volume_A3": 11.8}, "nearest_atom_to_that_site_now_A": 2.31, "Cu_to_that_A": 5.25, "over_the_lowest_form_eV": {"r²SCAN": 0.03}}, {"form": "C", "Cu": {"height_A": 1.19, "neighbours_A": {"Ni": [2.47, 2.8, 2.8, 2.84, 2.86], "Al": [2.49, 2.49, 2.5, 2.54, 2.55, 2.56, 2.57]}, "next_atom_beyond_those_A": 3.43, "Voronoi_volume_A3": 12.5, "from_the_nearest_Ni_site_A": 0.09}, "emptiest_Ni_site_before_it_was_emptied": {"height_A": 2.35, "neighbours_A": {"Al": [2.43, 2.43, 2.47, 2.49, 2.49, 2.5, 2.5, 2.52], "Ni": [2.85, 2.85, 2.89, 2.89, 2.9, 2.9]}, "next_atom_beyond_those_A": 4.01, "Voronoi_volume_A3": 11.8}, "nearest_atom_to_that_site_now_A": 2.31, "Cu_to_that_A": 2.92, "over_the_lowest_form_eV": {"r²SCAN": 0.07}}, {"form": "D", "Cu": {"height_A": 1.0, "neighbours_A": {"Al": [2.46, 2.53, 2.53, 2.55, 2.55, 2.59, 2.7, 3.16], "Ni": [2.73, 2.73, 3.0, 3.0, 3.01]}, "next_atom_beyond_those_A": 3.5, "Voronoi_volume_A3": 14.2, "from_the_nearest_Ni_site_A": 0.28}, "emptiest_Ni_site_before_it_was_emptied": {"height_A": 1.26, "neighbours_A": {"Al": [2.45, 2.45, 2.45, 2.46, 2.51, 2.54, 2.54], "Ni": [2.52, 2.82, 2.85, 2.85, 2.88, 2.88]}, "next_atom_beyond_those_A": 3.54, "Voronoi_volume_A3": 12.0}, "nearest_atom_to_that_site_now_A": 2.27, "Cu_to_that_A": 2.27, "over_the_lowest_form_eV": {"r²SCAN": 0.14}}, {"form": "E", "Cu": {"height_A": 1.21, "neighbours_A": {"Ni": [2.47, 2.84, 2.86, 2.87, 2.9, 2.91], "Al": [2.48, 2.49, 2.5, 2.52, 2.53, 2.55, 2.56]}, "next_atom_beyond_those_A": 3.47, "Voronoi_volume_A3": 12.4, "from_the_nearest_Ni_site_A": 0.08}, "emptiest_Ni_site_before_it_was_emptied": {"height_A": 1.26, "neighbours_A": {"Al": [2.45, 2.45, 2.45, 2.46, 2.51, 2.54, 2.54], "Ni": [2.52, 2.82, 2.85, 2.85, 2.88, 2.88]}, "next_atom_beyond_those_A": 3.54, "Voronoi_volume_A3": 12.0}, "nearest_atom_to_that_site_now_A": 2.28, "Cu_to_that_A": 4.03, "over_the_lowest_form_eV": {"r²SCAN": 0.14}}, {"form": "F", "Cu": {"height_A": 1.2, "neighbours_A": {"Ni": [2.46, 2.82, 2.82, 2.84, 2.89, 2.89], "Al": [2.48, 2.5, 2.5, 2.54, 2.56, 2.57, 2.57]}, "next_atom_beyond_those_A": 3.44, "Voronoi_volume_A3": 12.4, "from_the_nearest_Ni_site_A": 0.09}, "emptiest_Ni_site_before_it_was_emptied": {"height_A": 1.26, "neighbours_A": {"Al": [2.45, 2.45, 2.45, 2.46, 2.51, 2.54, 2.54], "Ni": [2.52, 2.82, 2.85, 2.85, 2.88, 2.88]}, "next_atom_beyond_those_A": 3.54, "Voronoi_volume_A3": 12.0}, "nearest_atom_to_that_site_now_A": 2.3, "Cu_to_that_A": 5.48, "over_the_lowest_form_eV": {"r²SCAN": 0.16}}, {"form": "G", "Cu": {"height_A": 1.22, "neighbours_A": {"Al": [2.49, 2.49, 2.51, 2.52, 2.55, 2.55, 2.56], "Ni": [2.5, 2.82, 2.84, 2.84, 2.84]}, "next_atom_beyond_those_A": 3.52, "Voronoi_volume_A3": 12.8, "from_the_nearest_Ni_site_A": 0.05}, "emptiest_Ni_site_before_it_was_emptied": {"height_A": 0.0, "neighbours_A": {"Al": [2.48, 2.48, 2.52, 2.52, 2.55, 2.55, 2.55, 2.55], "Ni": [2.88, 2.88, 2.88, 2.88, 2.89, 2.89]}, "next_atom_beyond_those_A": 4.04, "Voronoi_volume_A3": 12.3}, "nearest_atom_to_that_site_now_A": 2.41, "Cu_to_that_A": 2.87, "over_the_lowest_form_eV": {"r²SCAN": 0.59}}, {"form": "H", "Cu": {"height_A": 1.22, "neighbours_A": {"Al": [2.4, 2.46, 2.67, 2.67, 2.68, 3.06, 3.06], "Ni": [2.44, 2.44, 2.44, 2.53, 2.66, 2.66]}, "next_atom_beyond_those_A": 3.81, "Voronoi_volume_A3": 11.8, "from_the_nearest_Ni_site_A": 2.21}, "antisites": ["Al on Ni, 5.6 Å from the empty site", "Cu on Al, 3.6 Å from the empty site"], "element_of_the_empty_site": "Ni", "emptiest_Ni_site_before_it_was_emptied": {"height_A": 1.26, "neighbours_A": {"Al": [2.45, 2.45, 2.45, 2.46, 2.51, 2.54, 2.54], "Ni": [2.52, 2.82, 2.85, 2.85, 2.88, 2.88]}, "next_atom_beyond_those_A": 3.54, "Voronoi_volume_A3": 12.0}, "nearest_atom_to_that_site_now_A": 0.42, "Cu_to_that_A": 2.75, "host_atoms_well_off_their_sites": 1, "over_the_lowest_form_eV": {"r²SCAN": 0.95}}, {"form": "I", "Cu": {"height_A": 0.01, "neighbours_A": {"Al": [2.43, 2.69, 2.72, 2.86, 2.89, 2.92, 3.05], "Ni": [2.47, 2.51, 2.53, 2.55, 2.57, 2.77]}, "next_atom_beyond_those_A": 3.9, "Voronoi_volume_A3": 13.4, "from_the_nearest_Ni_site_A": 2.41}, "antisites": ["Al on Ni, 4.0 Å from the empty site", "Cu on Al, 2.5 Å from the empty site"], "element_of_the_empty_site": "Ni", "emptiest_Ni_site_before_it_was_emptied": {"height_A": 1.26, "neighbours_A": {"Al": [2.45, 2.45, 2.45, 2.46, 2.51, 2.54, 2.54], "Ni": [2.52, 2.82, 2.85, 2.85, 2.88, 2.88]}, "next_atom_beyond_those_A": 3.54, "Voronoi_volume_A3": 12.0}, "nearest_atom_to_that_site_now_A": 0.28, "Cu_to_that_A": 2.68, "host_atoms_well_off_their_sites": 1, "over_the_lowest_form_eV": {"r²SCAN": 1.42}}, {"form": "J", "Cu": {"height_A": 1.26, "neighbours_A": {"Al": [2.44, 2.65, 2.65, 2.86, 3.0, 3.0], "Ni": [2.5, 2.5, 2.5, 2.58, 2.58, 2.62]}, "next_atom_beyond_those_A": 3.33, "Voronoi_volume_A3": 13.6, "from_the_nearest_Ni_site_A": 2.27}, "antisites": ["Al on Ni, 5.6 Å from the empty site", "Cu on Al, 2.4 Å from the empty site"], "element_of_the_empty_site": "Ni", "emptiest_Ni_site_before_it_was_emptied": {"height_A": 1.26, "neighbours_A": {"Al": [2.45, 2.45, 2.45, 2.46, 2.51, 2.54, 2.54], "Ni": [2.52, 2.82, 2.85, 2.85, 2.88, 2.88]}, "next_atom_beyond_those_A": 3.54, "Voronoi_volume_A3": 12.0}, "nearest_atom_to_that_site_now_A": 0.21, "Cu_to_that_A": 3.69, "host_atoms_well_off_their_sites": 1, "over_the_lowest_form_eV": {"r²SCAN": 1.48}}], "main_hops": [{"hop": 1, "between_forms": ["E", "I"], "atoms_that_move_A": [["Cu", 2.41], ["Al", 2.23]], "Cu_at_the_top": {"height_A": 0.36, "neighbours_A": {"Ni": [2.33, 2.47, 2.55, 2.66, 2.92], "Al": [2.4, 2.46, 2.54, 2.63]}, "next_atom_beyond_those_A": 3.08, "Voronoi_volume_A3": 13.7}, "top_over_its_two_ends_eV": {"r²SCAN": [1.54, 0.26]}, "top_over_the_lowest_form_eV": {"r²SCAN": 1.68}}, {"hop": 2, "between_forms": ["J", "F"], "atoms_that_move_A": [["Al", 2.66], ["Al", 2.46], ["Cu", 2.21]], "Cu_at_the_top": {"height_A": 1.19, "neighbours_A": {"Ni": [2.43, 2.74, 2.84, 2.85, 3.01, 3.01], "Al": [2.44, 2.44, 2.58, 2.59, 2.6, 2.62, 2.77]}, "next_atom_beyond_those_A": 3.54, "Voronoi_volume_A3": 13.0}, "top_over_its_two_ends_eV": {"r²SCAN": [0.57, 1.89]}, "top_over_the_lowest_form_eV": {"r²SCAN": 2.05}}, {"hop": 3, "between_forms": ["E", "G"], "atoms_that_move_A": [["Ni", 2.93]], "Ni_at_the_top": {"height_A": 0.48, "neighbours_A": {"Al": [2.22, 2.34, 2.35, 2.42], "Ni": [2.34]}, "next_atom_beyond_those_A": 3.0, "Voronoi_volume_A3": 15.1}, "top_over_its_two_ends_eV": {"r²SCAN": [2.17, 1.72]}, "top_over_the_lowest_form_eV": {"r²SCAN": 2.31}}, {"hop": 4, "between_forms": ["G", "D"], "atoms_that_move_A": [["Ni", 2.94]], "Ni_at_the_top": {"height_A": 0.5, "neighbours_A": {"Al": [2.23, 2.33, 2.36, 2.43], "Cu": [2.34]}, "next_atom_beyond_those_A": 3.03, "Voronoi_volume_A3": 15.2}, "top_over_its_two_ends_eV": {"r²SCAN": [1.75, 2.19]}, "top_over_the_lowest_form_eV": {"r²SCAN": 2.33}}, {"hop": 5, "between_forms": ["H", "J"], "atoms_that_move_A": [["Al", 3.02], ["Al", 2.7]], "Al_at_the_top": {"height_A": 0.63, "neighbours_A": {"Ni": [2.23, 2.36, 2.36], "Cu": [2.38]}, "next_atom_beyond_those_A": 2.64, "Voronoi_volume_A3": 13.5}, "top_over_its_two_ends_eV": {"r²SCAN": [1.69, 1.17]}, "top_over_the_lowest_form_eV": {"r²SCAN": 2.64}}], "lowest_route_along_[1-10]": {"hops_in_a_repeat": 7, "repeat_A": {"[1-10]": 4.05, "[11-1]": 0.0}, "highest_hop": 4, "migration_barrier_eV": {"r²SCAN": 2.33, "PBEsol": 2.21, "RPBE": 1.99}}, "lowest_route_along_[11-1]": {"hops_in_a_repeat": 12, "repeat_A": {"[1-10]": 0.0, "[11-1]": 4.96}, "highest_hop": 5, "migration_barrier_eV": {"r²SCAN": 2.64, "PBEsol": 2.46, "RPBE": 2.25}}}], "result": {"in the perfect crystal": {"migration_barrier_eV": {"r²SCAN": 2.82, "PBEsol": 2.67, "RPBE": 2.41}}, "along [1-10]": {"migration_barrier_eV": {"r²SCAN": 2.33, "PBEsol": 2.21, "RPBE": 1.99}}, "along [11-1]": {"migration_barrier_eV": {"r²SCAN": 2.64, "PBEsol": 2.46, "RPBE": 2.25}}, "segregation_energy_eV_negative_if_bound": {"r²SCAN": -0.16, "PBEsol": -0.16, "RPBE": -0.15}, "easiest_top_over_the_lowest_state_in_the_perfect_crystal_eV": {"r²SCAN": 2.17, "PBEsol": 2.05, "RPBE": 1.84}, "easiest_direction_less_the_perfect_crystal_eV": {"r²SCAN": -0.49, "PBEsol": -0.45, "RPBE": -0.41}, "agreement": "The methods agree on the sign. In r²SCAN, PBEsol and RPBE the migration barrier is lower along the boundary. They span 0.08 eV, or 16% of the largest.", "with_the_segregation_energy_counted": {"about": "That difference plus the segregation energy is the change in the activation energy of the flux that this defect carries, while it's dilute and in equilibrium with the perfect crystal. A strongly bound one soon fills its sites, and then gains less. Another defect may carry more.", "easiest_direction_less_the_perfect_crystal_eV": {"r²SCAN": -0.65, "PBEsol": -0.62, "RPBE": -0.56}, "agreement": "The methods agree on the sign. In r²SCAN, PBEsol and RPBE that flux has a lower activation energy along the boundary. They span 0.09 eV, or 14% of the largest."}, "log10_rates": {"about": "The common logarithm of (kT/h) exp(−E/kT), per second, with that migration barrier as E. The prefactor is assumed, and entropies and correlation are left out, so it may be off by a few powers of ten. It's for a defect that is already there.", "at_100_C": {"easiest direction": {"r²SCAN": -18.6, "PBEsol": -17.0, "RPBE": -14.0, "spread": 4.6}, "perfect crystal": {"r²SCAN": -25.2, "PBEsol": -23.2, "RPBE": -19.7, "spread": 5.5}}, "at_400_C": {"easiest direction": {"r²SCAN": -4.3, "PBEsol": -3.4, "RPBE": -1.8, "spread": 2.5}, "perfect crystal": {"r²SCAN": -8.0, "PBEsol": -6.8, "RPBE": -4.9, "spread": 3.1}}}}, "structures": {"of": "Cu in place of Ni, with one Ni vacancy, at the boundary, relaxed in r²SCAN", "cell_A": [[8.0999, 4.9602, 0.0], [-8.0999, 4.9602, 0.0], [0.0, 0.0, 25.9508]], "boundary_at_z_A": 12.98, "symbols": "Al Al Al Al Al Al Al Al Al Al Al Al Ni Ni Ni Ni Ni Ni Ni Ni Ni Ni Ni Ni Al Al Al Al Al Al Al Al Al Al Al Al Al Al Al Al Al Al Al Al Al Al Al Al Al Al Al Al Al Al Al Al Al Al Al Al Al Al Al Al Al Al Al Al Al Al Al Al Al Al Al Al Al Al Al Al Al Al Al Al Al Al Al Al Al Al Al Al Al Al Al Al Al Al Al Al Ni Ni Ni Ni Ni Ni Ni Ni Ni Ni Ni Ni Ni Ni Ni Ni Ni Ni Ni Ni Ni Ni Ni Ni Ni Ni Ni Ni Ni Ni Ni Ni Ni Ni Ni Ni Ni Ni Ni Ni Ni Ni Ni Ni Ni Ni Ni Ni Ni Ni Ni Ni Ni Ni Ni Ni Ni Ni Ni Ni Ni Ni Ni Ni Ni Ni Ni Ni Ni Ni Ni Ni Ni Ni Cu", "lowest_form_A": [[-1.01, 5.8, 0.0], [-3.04, 7.44, 1.31], [-3.04, 7.44, 24.64], [3.04, 0.83, 0.0], [1.01, 2.48, 1.31], [1.01, 2.48, 24.64], [3.04, 5.8, 0.0], [1.01, 7.44, 1.31], [1.01, 7.44, 24.64], [7.09, 5.8, 0.0], [5.06, 7.44, 1.31], [5.06, 7.44, 24.64], [-1.01, 8.28, 0.0], [-3.04, 9.89, 1.26], [-3.04, 9.89, 24.69], [3.04, 3.32, 0.0], [1.01, 4.93, 1.26], [1.01, 4.93, 24.69], [3.04, 8.28, 0.0], [1.01, 9.89, 1.26], [1.01, 9.89, 24.69], [7.09, 8.28, 0.0], [5.06, 9.89, 1.26], [5.06, 9.89, 24.69], [-1.01, 9.09, 2.38], [-3.04, 5.78, 3.56], [-1.01, 7.44, 4.73], [-3.04, 9.1, 5.92], [-1.01, 5.77, 7.07], [-3.04, 7.42, 8.26], [-1.01, 9.07, 9.42], [-3.06, 5.78, 10.59], [-1.01, 7.45, 11.68], [-3.03, 9.1, 12.98], [-1.02, 7.49, 14.29], [-3.04, 5.82, 15.36], [-1.02, 9.11, 16.53], [-3.03, 7.46, 17.7], [-1.02, 5.8, 18.89], [-3.04, 9.11, 20.04], [-1.01, 7.46, 21.22], [-3.04, 5.79, 22.39], [-1.01, 9.1, 23.57], [3.04, 4.13, 2.38], [1.01, 0.82, 3.56], [3.04, 2.48, 4.73], [1.01, 4.13, 5.91], [3.04, 0.81, 7.07], [1.01, 2.46, 8.25], [3.04, 4.12, 9.42], [1.01, 0.8, 10.59], [3.03, 2.46, 11.7], [1.05, 4.1, 13.04], [2.96, 2.55, 14.33], [1.01, 0.87, 15.38], [3.0, 4.15, 16.53], [1.01, 2.52, 17.66], [3.04, 0.84, 18.89], [1.01, 4.15, 20.05], [3.04, 2.5, 21.22], [1.01, 0.83, 22.39], [3.04, 4.14, 23.57], [3.04, 9.1, 2.38], [1.01, 5.78, 3.56], [3.04, 7.44, 4.73], [1.01, 9.09, 5.91], [3.04, 5.77, 7.07], [1.01, 7.42, 8.25], [3.04, 9.07, 9.42], [1.04, 5.77, 10.59], [3.04, 7.41, 11.68], [1.01, 9.08, 12.98], [3.04, 7.49, 14.3], [1.01, 5.75, 15.36], [3.04, 9.11, 16.54], [1.01, 7.47, 17.7], [3.05, 5.8, 18.89], [1.01, 9.12, 20.04], [3.04, 7.45, 21.22], [1.01, 5.79, 22.39], [3.04, 9.1, 23.57], [7.09, 9.09, 2.38], [5.06, 5.78, 3.56], [7.09, 7.44, 4.72], [5.06, 9.1, 5.92], [7.09, 5.77, 7.07], [5.07, 7.42, 8.26], [7.09, 9.07, 9.4], [5.07, 5.77, 10.6], [7.09, 7.38, 11.7], [5.01, 9.09, 13.0], [7.18, 7.52, 14.32], [5.07, 5.82, 15.36], [7.12, 9.11, 16.53], [5.05, 7.46, 17.7], [7.08, 5.8, 18.89], [5.07, 9.12, 20.04], [7.09, 7.46, 21.22], [5.06, 5.79, 22.39], [7.09, 9.1, 23.57], [-1.01, 6.6, 2.36], [-3.04, 8.28, 3.58], [-1.01, 4.96, 4.74], [-3.04, 6.62, 5.89], [-1.01, 8.24, 7.1], [-3.04, 9.9, 8.25], [-1.01, 6.58, 9.41], [-3.04, 8.26, 10.64], [-3.05, 6.62, 12.99], [-1.03, 5.04, 14.22], [-3.07, 8.3, 15.33], [-1.0, 6.6, 16.55], [-3.03, 9.94, 17.7], [-1.01, 8.27, 18.86], [-3.04, 6.64, 20.07], [-1.01, 4.98, 21.22], [-3.04, 8.29, 22.37], [-1.01, 6.61, 23.6], [3.04, 1.64, 2.35], [1.01, 3.32, 3.58], [3.04, 0.0, 4.74], [1.01, 1.66, 5.88], [3.04, 3.28, 7.1], [1.01, 4.94, 8.25], [3.03, 1.63, 9.4], [1.01, 3.29, 10.62], [3.03, 0.01, 11.72], [1.01, 1.63, 12.97], [3.02, 0.1, 14.24], [3.06, 1.64, 16.58], [1.01, 5.0, 17.76], [3.03, 3.31, 18.84], [1.01, 1.68, 20.06], [3.04, 0.02, 21.22], [1.01, 3.33, 22.37], [3.04, 1.65, 23.6], [3.04, 6.6, 2.35], [1.01, 8.28, 3.58], [3.04, 4.96, 4.74], [1.01, 6.62, 5.89], [3.04, 8.24, 7.1], [1.01, 9.9, 8.24], [3.05, 6.58, 9.4], [1.02, 8.24, 10.63], [3.04, 4.97, 11.72], [1.01, 6.59, 13.0], [3.06, 5.05, 14.22], [1.01, 8.29, 15.34], [3.02, 6.6, 16.56], [1.01, 9.95, 17.71], [3.04, 8.27, 18.86], [1.01, 6.63, 20.05], [3.04, 4.98, 21.22], [1.01, 8.28, 22.36], [3.04, 6.61, 23.6], [7.09, 6.6, 2.35], [5.06, 8.28, 3.58], [7.09, 4.96, 4.74], [5.06, 6.62, 5.88], [7.09, 8.24, 7.08], [5.06, 9.9, 8.26], [7.09, 6.58, 9.4], [5.07, 8.26, 10.64], [7.09, 4.96, 11.72], [5.06, 6.62, 12.99], [7.1, 5.06, 14.24], [5.1, 8.3, 15.34], [7.06, 6.61, 16.57], [5.06, 9.94, 17.7], [7.09, 8.27, 18.84], [5.06, 6.64, 20.07], [7.08, 4.98, 21.22], [5.06, 8.29, 22.37], [7.09, 6.61, 23.6], [-1.01, 4.97, 11.76]], "top_of_the_easiest_route_A": [[-1.01, 5.8, 0.0], [-3.04, 7.44, 1.31], [-3.04, 7.44, 24.64], [3.04, 0.83, 0.0], [1.01, 2.48, 1.31], [1.01, 2.48, 24.64], [3.04, 5.8, 0.0], [1.01, 7.44, 1.31], [1.01, 7.44, 24.64], [7.09, 5.8, 0.0], [5.06, 7.44, 1.31], [5.06, 7.44, 24.64], [-1.01, 8.28, 0.0], [-3.04, 9.89, 1.26], [-3.04, 9.89, 24.69], [3.04, 3.32, 0.0], [1.01, 4.93, 1.26], [1.01, 4.93, 24.69], [3.04, 8.28, 0.0], [1.01, 9.89, 1.26], [1.01, 9.89, 24.69], [7.09, 8.28, 0.0], [5.06, 9.89, 1.26], [5.06, 9.89, 24.69], [-1.01, 9.09, 2.38], [-3.04, 5.77, 3.56], [-1.01, 7.42, 4.72], [-3.04, 9.07, 5.91], [-1.01, 5.74, 7.06], [-3.04, 7.39, 8.25], [-1.01, 9.04, 9.41], [-3.04, 5.76, 10.67], [-1.02, 7.37, 11.7], [-3.03, 9.03, 12.98], [-0.87, 7.74, 14.33], [-3.08, 5.84, 15.47], [-1.0, 9.2, 16.56], [-3.04, 7.5, 17.73], [-1.01, 5.84, 18.89], [-3.04, 9.14, 20.05], [-1.01, 7.48, 21.23], [-3.04, 5.8, 22.4], [-1.01, 9.11, 23.57], [3.04, 4.13, 2.38], [1.01, 0.81, 3.56], [3.04, 2.46, 4.72], [1.02, 4.11, 5.91], [3.04, 0.78, 7.07], [1.02, 2.43, 8.25], [3.02, 4.08, 9.41], [0.99, 0.78, 10.59], [3.02, 2.43, 11.67], [1.07, 4.12, 13.01], [3.04, 2.51, 14.31], [1.01, 0.87, 15.38], [3.05, 4.18, 16.56], [1.0, 2.53, 17.73], [3.04, 0.86, 18.91], [1.01, 4.18, 20.04], [3.04, 2.51, 21.23], [1.01, 0.84, 22.4], [3.04, 4.14, 23.57], [3.04, 9.09, 2.38], [1.01, 5.77, 3.56], [3.04, 7.42, 4.72], [1.01, 9.07, 5.91], [3.04, 5.74, 7.06], [1.01, 7.39, 8.25], [3.03, 9.04, 9.4], [1.05, 5.75, 10.57], [3.04, 7.38, 11.66], [1.06, 9.11, 12.98], [3.03, 7.46, 14.29], [0.96, 5.81, 15.32], [3.05, 9.14, 16.58], [1.01, 7.49, 17.73], [3.03, 5.82, 18.9], [1.01, 9.14, 20.06], [3.04, 7.47, 21.24], [1.01, 5.8, 22.39], [3.04, 9.1, 23.57], [7.09, 9.09, 2.38], [5.06, 5.77, 3.56], [7.09, 7.42, 4.71], [5.06, 9.07, 5.92], [7.09, 5.74, 7.06], [5.06, 7.39, 8.23], [7.09, 9.02, 9.35], [5.07, 5.74, 10.59], [7.08, 7.28, 11.69], [4.92, 9.01, 12.94], [7.08, 7.61, 14.27], [5.06, 5.83, 15.37], [7.08, 9.19, 16.52], [5.06, 7.49, 17.71], [7.09, 5.84, 18.89], [5.07, 9.14, 20.06], [7.09, 7.48, 21.23], [5.06, 5.8, 22.39], [7.09, 9.11, 23.57], [-1.01, 6.6, 2.35], [-3.04, 8.27, 3.58], [-1.02, 4.94, 4.73], [-3.04, 6.6, 5.88], [-1.01, 8.21, 7.09], [-3.04, 9.86, 8.25], [-1.02, 6.55, 9.4], [-3.04, 8.24, 10.59], [-1.89, 5.95, 13.47], [-3.01, 8.3, 15.33], [-1.01, 6.7, 16.56], [-3.04, 9.98, 17.73], [-1.01, 8.32, 18.88], [-3.03, 6.66, 20.08], [-1.01, 5.0, 21.22], [-3.04, 8.3, 22.37], [-1.01, 6.62, 23.6], [3.04, 1.64, 2.35], [1.02, 3.31, 3.58], [3.04, -0.01, 4.74], [1.02, 1.64, 5.88], [3.04, 3.25, 7.09], [1.02, 4.92, 8.23], [3.05, 1.59, 9.41], [0.98, 3.28, 10.64], [2.99, -0.02, 11.66], [1.04, 1.66, 13.0], [3.03, 0.07, 14.26], [1.03, 3.35, 15.38], [3.0, 1.7, 16.58], [0.99, 5.02, 17.68], [3.03, 3.34, 18.88], [1.01, 1.71, 20.08], [3.04, 0.04, 21.23], [1.01, 3.34, 22.37], [3.04, 1.65, 23.6], [3.04, 6.6, 2.35], [1.01, 8.27, 3.58], [3.04, 4.95, 4.73], [1.01, 6.6, 5.88], [3.04, 8.22, 7.09], [1.01, 9.87, 8.24], [3.05, 6.55, 9.38], [1.0, 8.22, 10.64], [3.06, 4.92, 11.71], [1.02, 6.6, 12.97], [3.04, 5.01, 14.25], [1.08, 8.32, 15.41], [3.03, 6.64, 16.57], [1.02, 9.97, 17.74], [3.05, 8.29, 18.9], [1.01, 6.67, 20.08], [3.03, 4.99, 21.22], [1.01, 8.3, 22.38], [3.04, 6.61, 23.6], [7.09, 6.6, 2.35], [5.06, 8.27, 3.58], [7.09, 4.94, 4.73], [5.06, 6.59, 5.88], [7.09, 8.2, 7.06], [5.06, 9.87, 8.27], [7.08, 6.54, 9.38], [5.07, 8.22, 10.59], [7.08, 4.87, 11.72], [5.06, 6.58, 12.98], [7.09, 5.17, 14.2], [5.05, 8.34, 15.34], [7.07, 6.71, 16.53], [5.07, 9.97, 17.75], [7.08, 8.31, 18.87], [5.06, 6.66, 20.08], [7.08, 5.0, 21.22], [5.06, 8.3, 22.38], [7.09, 6.62, 23.59], [-0.94, 4.8, 11.68]]}, "notes_on_the_results": {"doubts": ["For Cu in place of Ni, with one Ni vacancy, at the boundary: in this narrow cell it can travel through its periodic image, by a closed row of displaced atoms or by leaving a part of itself behind, which is no lone defect's route. Such forms, and the hops whose proposed paths do so, were set aside. ", "For Cu in place of Ni, with one Ni vacancy, at the boundary: its route along [1-10] passes a form with an atom on another element's site, and such routes weren't sought systematically.", "For Cu in place of Ni, with one Ni vacancy, at the boundary: its route along [11-1] passes a form with an atom on another element's site, and such routes weren't sought systematically."]}, "run_times": ["search for forms and paths on the learned potential PET-MAD, 3 runs (175 atoms): 45 to 2,675 s each on 16 vCPUs (AMD EPYC 9755, Intel Xeon).", "r²SCAN relaxations of forms, paths and saddles in the DFT code, 66 runs (127 to 175 atoms): 148 to 8,545 s each on 8 vCPUs (AMD EPYC, AMD EPYC 9755, Intel Xeon, Intel Xeon 6975P-C, Intel Xeon Platinum 8259CL).", "search for forms and paths on the learned potential PET-MAD, 17 runs (127 to 175 atoms): 3 to 1,383 s each on 8 vCPUs (AMD EPYC, AMD EPYC 9755, Intel Xeon).", "r²SCAN relaxations of forms, paths and saddles in the DFT code, 13 runs (175 atoms): 12 to 33 s each on one H100.", "force constants on the learned potential PET-MAD, from which DFT's optimiser starts, 11 runs (175 atoms): 46 to 71 s each on 8 vCPUs (AMD EPYC 9755).", "r²SCAN single point, with a search for lower electronic states, in the DFT code, 15 runs (175 atoms): 48 to 64 s each on one H100.", "PBEsol stresses of the perfect crystal, for its lattice, in the DFT code (2 atoms): 5 s on 16 vCPUs (AMD EPYC).", "PBEsol single point, with a search for lower electronic states, in the DFT code, 8 runs (127 to 175 atoms): 18 to 36 s each on one H100.", "RPBE stresses of the perfect crystal, for its lattice, in the DFT code (2 atoms): 7 s on 16 vCPUs (AMD EPYC).", "RPBE single point, with a search for lower electronic states, in the DFT code, 9 runs (127 to 175 atoms): 18 to 32 s each on one H100.", "r²SCAN single point, with a search for lower electronic states, in the DFT code, 2 runs (128 to 176 atoms): 32 to 45 s each on one H200.", "PBEsol single point, with a search for lower electronic states, in the DFT code, 2 runs (128 to 176 atoms): 20 to 24 s each on one H200.", "RPBE single point, with a search for lower electronic states, in the DFT code (176 atoms): 21 s on one H200.", "r²SCAN single point, with a search for lower electronic states, in the DFT code, 6 runs (127 atoms): 196 to 388 s each on 16 vCPUs (AMD EPYC, AMD EPYC 9755, Intel Xeon 6975P-C)."]}